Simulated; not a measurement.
{"formula": "Pa2Se2S", "space_group": "R-3m", "property": "relaxed structure and formation energy", "method": {"name": "r²SCAN+rVV10", "program": "dft", "known_error": "On compounds of Pa to Cm in our tests, with or without rVV10, it missed over 50 measured formation enthalpies by 0.07 to 0.08 eV per atom and 147 volumes by 2.2% on average. Its competing phases and elements may have used any of our builds. Put on one zero, their energies agreed within 0.13 meV per atom in nine of ten, but about one magnetic run in fifty ended in another state."}, "notes": ["The values with spin–orbit coupling rest on a further run, with no atom moved. All the others leave it out. With Pa to Cm we haven't tested the coupling's effect on the formation energy against measurement, and it can differ much between functionals and between programs.", "The hull is built from a list of measured and predicted phases of these elements, in the same method. Most of those were relaxed by a learned potential and then loosely by DFT, which in a few left the potential's cell as it was.", "In our tests the cohesive energies of Th to Cm missed by up to 1 eV per atom.", "The states at the Fermi level are averaged over about 0.1 eV.", "Our list of phases has no other structure of this formula, so none was compared.", "Few compounds of Pa have been made, so a missing competing phase is likelier than usual.", "Protactinium has no stable isotope, so this crystal is radioactive.", "r²SCAN puts the filled 5f levels of protactinium too high and the empty ones too low, which can close a gap."], "structure": {"cell": {"a": 3.955, "c": 28.378}, "sites": [["Pa", "6c", 0, 0, 0.3866], ["Se", "6c", 0, 0, 0.2212], ["S", "3a", 0, 0, 0]], "relaxed_in": "r²SCAN+rVV10", "before_relaxation": {"source": "a calculated one from the Alexandria database", "space_group": "R-3m", "cell": {"a": 3.979, "c": 30.55}, "sites": [["Pa", "6c", 0, 0, 0.383], ["Se", "6c", 0, 0, 0.2288], ["S", "3a", 0, 0, 0]]}}, "values": {"formation_energy_eV_per_atom": -1.663, "energy_above_hull_meV_per_atom": 37, "cohesive_energy_eV_per_atom": 6.1, "band_gap_eV": 0.0, "states_at_fermi_level_per_eV_per_atom": 0.78, "unenhanced_sommerfeld_coefficient_mJ_per_K2_per_mol_of_atoms": 1.83, "density_g_per_cm3": 8.45, "volume_Å3_per_atom": 25.63, "magnetic_order": "none", "formation_energy_with_spin_orbit_eV_per_atom": -1.69, "band_gap_with_spin_orbit_eV": 0.0, "states_at_fermi_level_with_spin_orbit_per_eV_per_atom": 0.83, "dimensions_of_bonding": 2, "is_polar": false, "nearest_neighbours_Å": {"Pa–S": 2.74, "Pa–Se": 2.83}, "neighbours": {"Pa": "3 S at 2.74 Å and 3 Se at 2.83 Å [PaS₃Se₃ octahedron]", "Se": "3 Pa at 2.83 Å", "S": "6 Pa at 2.74 Å"}, "shortest_distances_of_other_pairs_Å": {"Pa–Pa": 3.79}, "lowest_mixture_of_other_formulas": [{"formula": "Pa7Se12", "space_group": "P-6", "share_of_atoms": 0.633, "formation_energy_eV_per_atom": -1.629, "structure_is_by_analogy": true}, {"formula": "PaS", "space_group": "Fm-3m", "share_of_atoms": 0.2, "formation_energy_eV_per_atom": -1.753, "structure_is_by_analogy": true}, {"formula": "Pa2S3", "space_group": "Pnma", "share_of_atoms": 0.167, "formation_energy_eV_per_atom": -1.912, "structure_is_by_analogy": true}], "energy_above_that_mixture_meV_per_atom": 37}, "notes_on_the_results": {"notes": ["DFT reaches this structure both by itself and after a learned potential has taken the relaxation's first steps. No distortion of lower symmetry was looked for, except any that an order of spins or orbitals brings, so the crystal may be unstable against one.", "Through its 3 Se and 3 S, Pa shares edges with 9 Pa, and corners with 3 Pa (Pa–S–Pa 180°).", "The strongest bonds, judged by their lengths, form layers, and the shortest contact between those is Se–Se at 3.85 Å.", "The formation energy is relative to tetragonal Pa, trigonal Se and orthorhombic S₈.", "No lower state came from starting with parallel or opposed spins. The first, coarse run had moments, which died in the relaxation."]}, "run_times": {"relaxation_and_ground_state": ["The learned potential PET-MAD, first guess at the structure, which DFT may not use (5 atoms): 21 s on 4 vCPUs (Intel Xeon).", "r²SCAN+rVV10 single point, 8 runs (5 atoms): from 9 s (338 k-points, light settings) to 19 s (338 k-points, spin-polarised, light settings) on 4 vCPUs (Intel Xeon), summing to 2.0 min.", "r²SCAN+rVV10 single point, 4 runs (10 atoms, spin-polarised, light settings): from 4 s (169 k-points) to 14 s (196 k-points) on 16 vCPUs, summing to 33 s.", "r²SCAN+rVV10 relaxation, 3 runs (5 atoms): from 8 s (784 k-points, 2 steps) to 16 s (392 k-points, spin-polarised, 6 steps) on 16 vCPUs (Intel Xeon), summing to 40 s.", "r²SCAN+rVV10 relaxation, 3 runs (5 atoms, 121 k-points): from 8 s (2 steps) to 25 s (spin-polarised, 6 steps) on 4 vCPUs (Intel Xeon), summing to 57 s.", "r²SCAN+rVV10 single point with band energies (5 atoms, 432 k-points, bands at 208 k-points): 6 s on 16 vCPUs (Intel Xeon).", "r²SCAN+rVV10 single point with density of states (5 atoms, 169 k-points, 1,352-point k-mesh for the density of states): 21 s on 4 vCPUs (Intel Xeon).", "r²SCAN+rVV10+SOC single point with density of states (5 atoms, 169 k-points, 1,352-point k-mesh for the density of states): 17 s on 16 vCPUs (Intel Xeon).", "Together these used 40 vCPU-minutes."]}}